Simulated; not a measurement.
{"formula": "AuIn2Ga2", "space_group": "P4/mbm", "property": "electric field gradients and quadrupole couplings", "method": {"name": "r²SCAN", "program": "dft", "known_error": "These runs use's own PAW data, which differ from the ground state's."}, "notes": ["The gradients are for atoms at rest. Vzz is the tensor's principal value of largest size. A coupling is the size of eQVzz/h, for the isotope's tabulated quadrupole moment Q (Stone, IAEA, INDC(NDS)-0833, 2021).", "Spin–orbit coupling is left out, which can move the gradients at and beside Au and In. In our tests it moved some heavy elements' by next to nothing, and Bi's in Bi₂Se₃ by over half."], "caution": "Some of these results are doubtful; see the notes after them.", "structure": {"cell": {"a": 6.705, "c": 4.74}, "sites": [["Au", "2a", 0, 0, 0], ["In", "4h", 0.1762, 0.6762, 0.5], ["Ga", "4g", 0.3637, 0.8637, 0]], "relaxed_in": "r²SCAN", "starting_structure": "a calculated one from the Alexandria database"}, "values": {"sites": {"Au": {"Vzz_1e21_V_per_m2": 21.9, "asymmetry": 0.0, "Vzz_axis": "along c", "isotope": "197Au", "quadrupole_coupling_size_MHz": 289, "highest_NQR_line_MHz": 145}, "In": {"Vzz_1e21_V_per_m2": 6.78, "asymmetry": 0.31, "isotope": "115In", "quadrupole_coupling_size_MHz": 126, "highest_NQR_line_MHz": 20.9}, "Ga": {"Vzz_1e21_V_per_m2": 7.34, "asymmetry": 0.23, "isotope": "69Ga", "quadrupole_coupling_size_MHz": 30.4, "highest_NQR_line_MHz": 15.3}}}, "ground_state": {"method": "r²SCAN", "program": "dft", "energy_above_hull_meV_per_atom": 153, "magnetic_order": "none"}, "notes_on_the_results": {"notes": ["By Löwdin's projections in the DFT code, Au's d orbitals hold 9.59 electrons, and dxy + dx²−y² − (dxz + dyz)/2 − dz² is −0.13, with z along the axis of Vzz. These counts move charge from anions to cations, so they compare only between sites with like neighbours, and to about 0.03 electron. A positive imbalance makes Vzz more positive, but uneven p orbitals, which aren't counted, often outweigh it.", "The gradient at Au is less sure than the known error says. Those of linear gold(I) were 11 to 38% too small, and those of square-planar gold(III) up to 1.9 mm/s off, most of all where the measured one is near zero.", "At In and Ga, a coarser mesh of k-points may change the gradient by up to a quarter, or by 0.04 × 10²¹ V/m² where it is small."]}, "run_times": {"this_property": ["r²SCAN single point with electric field gradients (10 atoms, 1,728 k-points): 30 s on 4 vCPUs (Intel Xeon).", "r²SCAN single point with electric field gradients on a coarser k-mesh as a check (10 atoms, 882 k-points): 43 s on 4 vCPUs (Intel Xeon).", "r²SCAN single point (10 atoms, 432 k-points): 45 s on 4 vCPUs (Intel Xeon).", "Together these used 7.9 vCPU-minutes."]}}